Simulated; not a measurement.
{"formula": "MgCuSb", "space_group": "F-43m", "property": "Seebeck coefficient against doping and temperature", "of": {"carriers": "electrons"}, "method": {"name": "Boltzmann equation at a constant relaxation time, on HSE06's bands with spin–orbit coupling, as our own script fitted them to its levels and r²SCAN's", "program": "The DFT code and BoltzTraP2 26.3.1", "known_error": "In our tests on five undoped semimetals at 300 K, it had the wrong sign in two, and missed the measured coefficients by 8 to 79 μV/K, while it gave another, Fe₂VAl, a false gap of about 1 eV. In later tests with the DFT code on ScAs and WSi₂, whose bands overlap by over 1 eV, it had the right signs, and missed their small coefficients by up to 7 μV/K. Our only test on a doped crystal whose bands overlap by over 0.1 eV in r²SCAN was Cu₃SbSe₄, which is really a semiconductor, and there it missed measured coefficients by up to 370 μV/K."}, "notes": ["BoltzTraP2 interpolated the bands from 618 k-points that symmetry leaves distinct, and misses further points near the edges by about 1 meV.", "Each mass is that of one parabolic band with as many electrons and the same conductivity or Seebeck coefficient. Those are of the electrons alone, and count the undoped crystal's own among them.", "While one sign of carrier conducts, the coefficient depends on how the relaxation time changes with energy, and not on its length. The second set of values has scattering in proportion to the density of states, which in doped crystals missed measurements by more, nearly always falling short, and sometimes had the wrong sign. Among undoped semimetals it had the measured sign in CoSi, NbP, NbAs, TaAs and ScAs, but on r²SCAN's bands not in Fe₂VAl.", "Doping only moves the Fermi level in the static crystal's bands, which is crude at 10²¹ per cm³. Phonon drag and polarons are left out, and whether the crystal can be so doped or so heated isn't calculated."], "caution": "Some of these results are doubtful; see the notes after them.", "structure": {"cell": {"a": 6.186}, "sites": [["Mg", "4a", 0, 0, 0], ["Cu", "4c", 0.25, 0.25, 0.25], ["Sb", "4b", 0.5, 0.5, 0.5]], "relaxed_in": "r²SCAN", "starting_structure": "a measured one from the Crystallography Open Database"}, "values": {"net_doping_per_cm3": [1e+18, 1e+19, 1e+20, 1e+21], "seebeck_coefficient_microvolt_per_K": {"300 K": [-1, -1, -2, -11], "600 K": [-1, -1, -4, -21], "900 K": [-1, -2, -5, -30]}, "seebeck_coefficient_with_scattering_by_density_of_states_microvolt_per_K": {"300 K": [-1, -2, -3, -9], "600 K": [-2, -3, -5, -16], "900 K": [-2, -2, -5, -21]}, "conductivity_over_relaxation_time_1e18_per_ohm_m_s": {"300 K": [91, 91, 91, 110], "600 K": [93, 93, 94, 110], "900 K": [97, 97, 97, 120]}, "undoped_seebeck_coefficient_microvolt_per_K": {"300 K": -1, "600 K": -1, "900 K": -1}, "undoped_seebeck_coefficient_with_scattering_by_density_of_states_microvolt_per_K": {"300 K": -1, "600 K": -2, "900 K": -2}, "undoped_conductivity_over_relaxation_time_1e18_per_ohm_m_s": {"300 K": 91, "600 K": 93, "900 K": 97}, "undoped_carriers_of_each_sign_per_cm3": {"300 K": 4.7e+20, "600 K": 4.9e+20, "900 K": 5.2e+20}, "fermi_level_above_the_conduction_band_bottom_eV": {"300 K": [0.33, 0.33, 0.35, 0.55], "600 K": [0.33, 0.33, 0.35, 0.55], "900 K": [0.33, 0.33, 0.35, 0.55]}, "conductivity_mass_in_electron_masses": {"300 K": [0.29, 0.29, 0.29, 0.33], "600 K": [0.29, 0.29, 0.3, 0.33], "900 K": [0.3, 0.3, 0.3, 0.33]}, "seebeck_mass_in_electron_masses": {"300 K": [0.64, 0.64, 0.64, 0.69], "600 K": [0.65, 0.65, 0.65, 0.7], "900 K": [0.66, 0.66, 0.67, 0.72]}, "highest_power_factor_over_relaxation_time_1e10_W_per_m_K2_s": {"300 K": 1.2, "600 K": 4.8, "900 K": 10}, "doping_at_that_power_factor_per_cm3": {"300 K": 1e+21, "600 K": 1e+21, "900 K": 1e+21}, "seebeck_coefficient_at_that_power_factor_microvolt_per_K": {"300 K": -11, "600 K": -21, "900 K": -30}, "overlap_of_these_bands_eV": 0.78}, "ground_state": {"method": "r²SCAN", "program": "dft", "energy_above_hull_meV_per_atom": 0, "magnetic_order": "none"}, "notes_on_the_results": {"notes": ["The bands are r²SCAN's, corrected by a fit to HSE06's own levels at 58 k-points. Near the edges the fit misses a point that is left out of it by about 1 meV, on average.", "The bands have an overlap of 0.78 eV, against an overlap of 0.73 eV in r²SCAN with spin–orbit coupling. A narrow gap or an overlap can change much with the method, and these results with it.", "Within 0.3 eV of their bottom, the conduction bands have minima at X (3 valleys). Valleys with a barrier of under 15 meV between them count as one.", "If the real crystal has a gap, even HSE06 may leave it too narrow or closed, since the structure was relaxed without one, which can move the bonds that set it.", "The undoped crystal's own electrons and holes change the coefficient by 10 μV/K or more up to 10²⁰ per cm³ at 300 K, up to 10²¹ at 600 K and up to 10²¹ at 900 K, and the second set's often at heavier doping and lower temperature too. Those values hang on the overlap, and on giving electrons and holes the same relaxation time.", "The undoped values hang on the overlap, and the coefficient above all on the assumption that electrons and holes have the same relaxation time.", "The highest power factor is sought among the dopings of 10¹⁷ to 10²¹ per cm³ that give the coefficient the carriers' own sign, and leave the Fermi level within 0.5 eV of the overlap. At 300, 600 and 900 K it is still rising at one of those limits. At 300, 600 and 900 K its coefficient is under 100 μV/K in size, so the carriers' own conduction of heat would leave a poor thermoelectric."]}, "run_times": {"this_property": ["r²SCAN+SOC single point with band energies, 5 runs (3 atoms, 1,024 k-points): from 12 s (bands at 10 k-points) to 27 s (bands at 143 k-points) on 4 vCPUs (AMD EPYC), summing to 84 s.", "r²SCAN+SOC single point with band energies, 2 runs (3 atoms, 1,024 k-points): 13 s (bands at 252 k-points) and 15 s (bands at 246 k-points) on 16 vCPUs (AMD EPYC).", "Gaussian-process model of a hybrid's correction to the bands, 3 runs: 2 s each on 4 vCPUs, summing to 6 s.", "HSE06+SOC single point with band energies, 2 runs (3 atoms, 5×5×5 k-mesh, light settings): 2.5 min (bands at 20 k-points) and 4.5 min (bands at 28 k-points) on 16 vCPUs (AMD EPYC).", "BoltzTraP2, band interpolation and Boltzmann transport (3 atoms, 10 bands, 618 irreducible k-points): 33 s on 4 vCPUs (Intel Xeon).", "BoltzTraP2, band interpolation and search for valleys (3 atoms, 10 bands, 618 irreducible k-points): 39 s on 4 vCPUs (Intel Xeon).", "Together these used 2.2 vCPU-hours."]}}